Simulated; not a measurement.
{"formula": "Mn2Co5GeB2", "space_group": "P4/mbm", "property": "magnetic ground state among collinear orders", "method": {"name": "r²SCAN", "program": "dft", "known_error": "On metals of V to Ni other than oxides and halides in our tests, it told rightly whether a magnet has a net moment or is an antiferromagnet in 82 of 96, made strong magnets' net moments 14% too large on average, and gave moments to 13 of 22 that have no magnetic order. Its competing phases and elements may have used any of our builds. Put on one zero, their energies agreed within 0.13 meV per atom in nine of ten, but about one magnetic run in fifty ended in another state."}, "notes": ["The moments are spins alone, and a site's is that within a sphere whose radius is about 0.4 of its atom's shortest bond.", "A label such as Co1 counts that element's sites, in the structure's order.", "The polarisation is averaged over about 0.1 eV.", "Moments that are too large can reverse the polarisation's sign, as they do in iron.", "r²SCAN puts the magnetic metals Cr, Fe and Co too low in energy beside many of their compounds, so one that has been made can seem unstable, most of all where that element is among its competing phases.", "In our tests r²SCAN made most magnetic metals' net moments too large, a few by over half. A weak moment can be several times too large, and even a large one may not be real."], "caution": "Some of these results are doubtful; see the notes after them.", "values": {"magnetic_order": "ferromagnetic", "kind_of_order_is_decided_in_this_method": true, "net_moment_μB_per_formula_unit": 10.05, "magnetisation_T": 1.15, "site_moments_μB": {"Mn": 3.47, "Co1": 0.83, "Co2": 0.73, "Ge": -0.05, "B": -0.12}, "spin_polarisation_at_fermi_level_percent": 10, "list_of_orders": [{"order": "parallel spins", "energy_meV_per_magnetic_atom": 0}, {"order": "spins opposed in none of the Mn–Mn pairs at 2.82 Å and all at 4.42 Å", "energy_meV_per_magnetic_atom": 51}, {"order": "spins opposed in all of the Mn–Mn pairs at 2.82 Å and none at 4.42 Å", "energy_meV_per_magnetic_atom": 82}, {"order": "spins opposed in all of the Mn–Mn pairs at 2.82 Å and half at 4.42 Å", "energy_meV_per_magnetic_atom": 95}]}, "structure": {"cell": {"a": 8.479, "c": 2.825}, "sites": [["Mn", "4g", 0.1755, 0.6755, 0], ["Co", "2c", 0, 0.5, 0.5], ["Co", "8j", 0.0694, 0.2167, 0.5], ["Ge", "2a", 0, 0, 0], ["B", "4g", 0.3768, 0.8768, 0]], "relaxed_in": "r²SCAN", "starting_structure": "a calculated one from the Alexandria database"}, "ground_state": {"method": "r²SCAN", "program": "dft", "energy_above_hull_meV_per_atom": 21}, "notes_on_the_results": {"notes": ["By their coarse meshes of k-points, the list's energies can be several meV off.", "This is the lowest state found from 21 collinear starts. The list's distances and energies, per Mn or Co atom, are from rougher runs with fewer k-points, on the structure relaxed from parallel spins. With the two compared states relaxed and with the full k-points, the best other state lies 47 meV per Mn or Co atom higher. The list leaves out further states, from +100 up."]}}